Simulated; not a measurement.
{"property": "binding of a point defect to a dislocation", "host": "C", "host_structure": "diamond-cubic", "dislocation": "90° Shockley partial", "burgers_vector": "1/6⟨112⟩, 1.45 Å long", "line": "⟨110⟩", "glide_plane": "{111}", "form": "glide set, with the double-period reconstruction", "defect": "interstitial Li", "series": ["Interstitials at the 90° Shockley partial (double period) in diamond, by defect", "Interstitial Li at the dislocations of diamond, by dislocation", "Interstitial Li at the 90° Shockley partial (double period) in diamond-cubic elements, by host"], "definition": "The defect's energy in the perfect crystal less that at its best place found at the core, each over the same cell without it, so that a positive value means attraction. The defect is defined by the atoms added and removed, and may take any shape. The main value has the Fermi level at the middle of each method's own gap, and on each side the charge that HSE06 makes stable there, among those found. The cores' own bands keep their filling.", "cell": "A periodic cell of 576 atoms, 10.1 Å long along the line, has two straight dislocations of opposite sign, joined by a ribbon of intrinsic stacking fault. Each lies 12 Å from the nearest other, and the cell was strained to cancel its mean stress, except along the line. One dislocation takes the defect.", "method": "Plane-wave PAW DFT in our DFT code, at 0 K, with no vibrations or spin–orbit coupling. Every run has a cutoff of 330 eV (the middle of its fade, and below the program's default for many elements) and Gaussian smearing of 0.01 eV. r²SCAN relaxed the structures, at its own lattice. The values in HSE06 and a dielectric-dependent r²SCAN hybrid (17.3% exact exchange, which is 1/ε∞ in r²SCAN) are single points on those. Each supercell's energy follows our DFT code's search for lower electronic states, magnetic ones included. The reference is a perfect supercell of 576 atoms with the same length along the line. Forces are under 0.02 eV/Å, at the k-point (¼, ¼, ¼). Charged cells have Kumagai and Oba's correction, with r²SCAN's static permittivity (a mean of 5.8), and the two cells are aligned by the potential at the atoms farthest from the cores. A charge counts only where our own test finds its carriers bound to the defect, and not spread through the cell or along a core. A carrier that only a hybrid's own relaxation would trap is missed.", "search": "At the core the learned potential PET-MAD made 96 relaxations, from unlike hollows and other places and from random leaps. At each charge of the main search another learned potential relaxed 76 starts. In 216 more in all, the interstitial had changed places with a near atom. DFT relaxed 13 structures: the lowest of those, and at other charges its own lowest. The perfect crystal was searched likewise, with 2 in DFT.", "known_errors": "This kind of calculation missed its small check against measurements. In Si, r²SCAN binds neutral O 44% and neutral B 90% more strongly than measured, and neutral Au 53% more weakly, though measurements average over sites. A weaker check of sites, mostly against images of nitride alloys, passed with 9 of 10: in eight cases in GaN, AlN and diamond (four from one experiment) r²SCAN puts the solute on the observed side of the core, as its size alone would, and in GaN it picks the dislocation that gathers more Al, but not the one that gathers more Mg. Binding energies in other hosts, and the charge levels, are unchecked. In 15 repeats, a cell with 1.8 times the atoms changed r²SCAN's binding by 0.025 eV (3%) on average, and by up to 0.08 eV (20%) for a charged dopant in GaAs. In 5, a longer line changed it by 0.016 eV (1%) on average. In 29 random cases, two searches from different seeds, one twice as wide and neither with exchanges of atoms, gave main values within 0.05 eV in 25. For a vacancy and an interstitial in SiC they differed by 0.6 and 0.7 eV (19 and 66%). In 6 cases the energy at some charge differed by over 0.1 eV, so the other charges and the levels are less sure. On 67 bindings in 14 semiconductors, r²SCAN in VASP differed by 0.024 eV (2%) on average, and at most by 0.18 eV (43%), for Cu in InP. That leaves out five in which VASP ended in another spin state, and those in which it gave no value. In 58 tests of r²SCAN, PBEsol and RPBE on small cells, these settings gave forces within 0.5% of those at 600 eV with the default cores.", "charge": {"at_the_core": 1, "in_the_perfect_crystal": 1}, "binding_energy_eV": {"r²SCAN": 2.44, "HSE06": 2.4, "dielectric-dependent r²SCAN hybrid": 2.44}, "agreement": "All find attraction. They span 0.04 eV, or 2% of their mean size.", "by_charge": {"+3": {"r²SCAN at the core": "leaves holes in a band", "r²SCAN in the perfect crystal": "not calculated"}, "+1": {"r²SCAN at the core": "11 C at 1.78–2.21 Å, 0.0 μB", "r²SCAN in the perfect crystal": "10 C at 1.63–1.84 Å, 0.0 μB", "binding_eV": {"r²SCAN": 2.44, "HSE06": 2.4}}, "0": {"r²SCAN at the core": "9 C at 1.75–2.05 Å, 1.0 μB", "r²SCAN in the perfect crystal": "leaves electrons in a band"}, "−1": {"r²SCAN at the core": "9 C at 1.77–2.20 Å, 0.0 μB", "r²SCAN in the perfect crystal": "not calculated"}, "−2": {"r²SCAN at the core": "9 C at 1.79–2.21 Å, 1.0 μB", "r²SCAN in the perfect crystal": "not calculated"}}, "charge_levels": {"about": "Transitions between the charges that count, in eV above the perfect crystal's valence edge, so with no shallow, hydrogen-like ones. HSE06 has only the charges that r²SCAN makes stable in or near its gap, at the core or in the crystal. The core's are given only within the window in which the clean core stays neutral, as judged by the clean array's bands and by opening a bond to trap two carriers.", "r²SCAN": {"crystal's_gap": 4.38, "in_the_perfect_crystal": "none found", "window": [0.01, 3.88], "at_the_core": {"+1/0": 2.43, "0/−1": 3.49}, "binding_eV_with_the_Fermi_level_at_the_window's_ends": [2.44, 4.29]}, "HSE06": {"crystal's_gap": 5.29, "in_the_perfect_crystal": "none found", "window": [0.01, 4.81], "at_the_core": {"+1/0": 3.06, "0/−1": 4.19, "−1/−2": 4.74}, "binding_eV_with_the_Fermi_level_at_the_window's_ends": [2.4, 4.84]}}, "by_place": {"about": "r²SCAN's binding at each unlike place that it relaxed, with the charge +1 there and in the perfect crystal.", "columns": ["x from the core's middle (Å)", "y", "the clean site's volume (% over the crystal's)", "nearest atoms", "binding (eV)"], "rows": [[0.9, 0.5, 5.6, "11 C at 1.78–2.21 Å", 2.44], [-0.9, 0.3, 6.1, "10 C at 1.72–2.13 Å", 2.02], [1.2, -1.1, 1.6, "9 C at 1.67–2.04 Å", 1.32], [1.0, 0.8, 7.5, "11 C at 1.71–2.10 Å", 1.3]]}, "structures_in_r²SCAN": {"about": "Of the main states. Atoms are given in Å from the guest, with z along the line, and at the core y normal to {111}. The crystal's nearest neighbours are 1.54 Å apart. An interstitial's clean site is the six nearest atoms of the clean cell. A Löwdin charge depends on its basis, and suits only a comparison of the two places.", "clean_core": {"period_ang": 5.03, "in_5.03_ang_of_line": {"rings_of_3_4_5_or_7_atoms": {"5": 4, "7": 8}, "atoms_without_their_four_usual_neighbours": {}}, "shortest_and_longest_bonds_ang": {"C–C": [1.48, 1.71]}, "least_and_greatest_bond_angle_deg": [94, 133]}, "at_the_core": {"ang_from_the_core's_middle": 1.1, "side": "away from the extra half-plane (stretched)", "clean_site's_Voronoi_volume_percent_over_the_crystal's": 5.6, "electron's_potential_energy_at_the_clean_site_over_the_far_atoms'_eV": -0.15, "nearest_atoms": "11 C at 1.78–2.21 Å", "host_atoms_that_moved_over_0.3_bonds": 0, "Lowdin_charge_e": 0.82, "moment_added_to_the_cell_muB": 0.0, "charge_correction_eV": 0.21, "atoms": ["Li 0.00 0.00 0.00", "C 1.67 -0.60 0.10", "C -1.08 0.94 -1.07", "C 1.50 1.01 0.14", "C -1.41 -0.64 -0.95", "C -0.42 -0.62 1.67", "C -1.29 -1.26 0.61", "C -0.78 0.96 1.51", "C 0.68 1.48 -1.12", "C 1.01 -1.23 -1.28", "C 1.07 -1.11 1.39", "C 0.70 1.53 1.44", "C -1.68 1.47 0.20", "C -0.52 -1.24 -1.98"]}, "in_the_perfect_crystal": {"nearest_atoms": "10 C at 1.63–1.84 Å", "host_atoms_that_moved_over_0.3_bonds": 0, "Lowdin_charge_e": 0.83, "moment_added_to_the_cell_muB": 0.0, "charge_correction_eV": 0.21, "atoms": ["Li 0.00 0.00 0.00", "C -0.77 0.54 1.33", "C -0.77 0.54 -1.33", "C 1.53 0.54 0.00", "C 0.00 -1.63 0.00", "C 0.75 1.06 1.30", "C 1.50 -1.06 0.00", "C -0.75 -1.06 1.30", "C 0.75 1.06 -1.30", "C -0.75 -1.06 -1.30", "C -1.50 1.06 0.00"]}}, "run_times": ["r²SCAN relaxation of the host alone in the dipole's cell, with a search for lower electronic states, in our DFT code (576 atoms): 310 s on 8 vCPUs (AMD EPYC).", "a search of a defect's sites and shapes, with the learned potential PET-MAD, 2 runs (576 atoms): 416 to 892 s each on 16 vCPUs (AMD EPYC).", "r²SCAN relaxation of the defect in the dipole's cell, with a search for lower electronic states, in our DFT code, 13 runs (577 atoms): 14 to 28 s each on one H100.", "relaxations with a learned potential, and not DFT, 15 runs (577 atoms): 7 to 41 s each on one shared H100.", "r²SCAN relaxation of the host after the guest has left, in the dipole's cell, with a search for lower electronic states, in our DFT code (576 atoms): 14 s on one H100.", "HSE06 single point of the defect in the dipole's cell, with a search for lower electronic states, in our DFT code, 4 runs (577 atoms): 22 to 27 s each on one H100.", "HSE06 single point of the host alone in the dipole's cell, with a search for lower electronic states, in our DFT code (576 atoms): 22 s on one H200.", "r²SCAN relaxation of carriers that the clean core traps, in the dipole's cell, with a search for lower electronic states, in our DFT code, 2 runs (576 atoms): 314 to 429 s each on 8 vCPUs (AMD EPYC).", "dielectric-dependent r²SCAN hybrid single point of the defect in the dipole's cell, with a search for lower electronic states, in our DFT code (577 atoms): 28 s on one H100.", "dielectric-dependent r²SCAN hybrid single point of the host alone in the dipole's cell, with a search for lower electronic states, in our DFT code (576 atoms): 29 s on one H100.", "r²SCAN relaxation of the host alone in the perfect supercell, with a search for lower electronic states, in our DFT code (576 atoms): 261 s on 8 vCPUs (AMD EPYC).", "r²SCAN relaxation of the defect in the perfect supercell, with a search for lower electronic states, in our DFT code, 2 runs (577 atoms): 13 to 21 s each on one H100.", "HSE06 single point of the defect in the perfect supercell, with a search for lower electronic states, in our DFT code (577 atoms): 23 s on one H100.", "HSE06 single point of the host alone in the perfect supercell, with a search for lower electronic states, in our DFT code (576 atoms): 25 s on one H200.", "dielectric-dependent r²SCAN hybrid single point of the defect in the perfect supercell, with a search for lower electronic states, in our DFT code (577 atoms): 28 s on one H100.", "dielectric-dependent r²SCAN hybrid single point of the host alone in the perfect supercell, with a search for lower electronic states, in our DFT code (576 atoms): 42 s on one H200."]}